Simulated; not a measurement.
{"formula": "As2S3", "space_group": "P2_1/c", "property": "point defect", "of": {"defect": "N on S's site", "site": ["S", "4e", 0.3865, 0.6222, 0.9007]}, "method": {"name": "HSE06 supercell at one k-point, with the atoms held where r²SCAN+rVV10 left them after a search in PBEsol, and corrected for its size", "program": "VASP 6.6.1, with our DFT code for the band gap and the permittivities, and pydefect 0.10.1 for the correction", "known_error": "Only two deep acceptors' levels were checked, which were 0.06 and 0.13 eV deeper than measured; it binds localised holes less deeply than our study in r²SCAN, by up to 2 eV in the widest gaps."}, "notes": ["Only the nearest neighbours are listed, so longer bonds may be left out.", "The remaining notes are on the crystal's structure and ground state.", "The gap in r²SCAN+rVV10 is typically 20 to 30% too narrow, by our tests."], "caution": "Some of these results are doubtful; see the notes after them.", "values": {"host_band_gap_eV": 2.72, "stable_charges": [1, 0, -1], "transition_levels": [{"charges": "+1/0", "above_valence_band_eV": 0.69, "below_conduction_band_eV": 2.03}, {"charges": "0/-1", "above_valence_band_eV": 0.84, "below_conduction_band_eV": 1.88}]}, "structure": {"cell": {"a": 4.28, "b": 9.634, "c": 12.196, "beta": 110.07}, "sites": [["As", "4e", 0.0992, 0.3075, 0.2342], ["As", "4e", 0.3762, 0.179, 0.0129], ["S", "4e", 0.0569, 0.7061, 0.1224], ["S", "4e", 0.1672, 0.1028, 0.1517], ["S", "4e", 0.3865, 0.6222, 0.9007]], "relaxed_in": "r²SCAN+rVV10", "starting_structure": "a measured one from the Crystallography Open Database"}, "ground_state": {"method": "r²SCAN+rVV10", "program": "our DFT code", "energy_above_hull_meV_per_atom": 0, "magnetic_order": "none"}, "notes_on_the_results": {"notes": ["Charges from +1 to −1 were calculated, in a supercell of 60 atoms whose images lie 9.6 Å apart. There, at one mean-value k-point, away from Γ, VASP relaxed ten defect structures with PBEsol, and then, with r²SCAN+rVV10, the best at each charge that the defect held. A relaxation stops, often at its first step in the second functional, once it is predicted to gain under 4 meV more in the first or 8 meV in the second, and that gain is counted. One that runs out of steps may have up to 50 meV left. The size correction (after Kumagai and Oba) uses a static permittivity of 5.7 to 12.7 by axis. Of three sites it is on the one that is lowest at a charge of −1, by 0.14 and 0.54 eV in PBEsol. Its other charges were started only there, and on another site its levels may differ.", "VASP then ran HSE06 on four of the defect's structures and on the perfect cell, with the atoms held. Those are the states that were stable in r²SCAN or might become so, and the hybrid hasn't tested any other charge. The valence-band top is the perfect cell's highest level, moved by r²SCAN's step from its k-point to the true top, and the gap of 2.7 eV is HSE06's by our DFT code.", "As the Fermi level rises through the gap, the defect's charge goes from +1 to 0, then −1. (+1/0) lies 0.69 eV above the valence-band top and 2.03 eV below the conduction-band bottom. (0/−1) lies 0.84 eV above the valence-band top and 1.88 eV below the conduction-band bottom.", "Counting from the valence-band top, the study from r²SCAN+rVV10's energies, in the same gap, has (+1/0) unsettled at 0.44 eV; (0/−1) at 0.80 eV. That study's energy at a charge of 0 isn't plain r²SCAN's, whose self-interaction tends to spread a carrier. The trapped hole's energy is taken from its orbital, as calculated in the same structure without that carrier.", "At a charge of −1, it has 2 As at 1.76 to 1.79 Å, where S had 2 As at 2.26 Å, and lies 0.5 Å off the site. At a charge of 0, with one unpaired electron and 61% of the atoms' spin on one N, it has 2 As at 1.80 to 1.85 Å, where S had 2 As at 2.26 Å, and lies 0.6 Å off the site. At a charge of +1, it has 3 As at 1.87 to 1.96 Å, where S had 2 As at 2.26 Å, and lies 1.2 Å off the site, and 2 As atoms have moved 0.7 Å off their sites.", "With self-interaction taken out, the study in r²SCAN traps a hole 0.80 eV from the valence-band top, at a charge of 0. Methods can differ by half an eV or more on such a carrier, even on one structure.", "At a charge of +1 at least one starting structure didn't settle, or rearranged the whole cell, and is left out.", "The charge 0 is stable by only 0.08 eV, which is within this method's error, so it may not be stable at all. HSE06 often makes so wide a gap too narrow, by a few tenths of an eV or, in the widest, by over 2 eV, so levels may lie further from one edge or both than is given, and one just inside the true gap may be missed."]}, "run_times": {"this_property": ["Our DFT code, r²SCAN single point (20 atoms, 20 k-points): 9 s on 4 vCPUs (AMD EPYC).", "Our DFT code, r²SCAN single point (20 atoms, 84 k-points): 10 s on 16 vCPUs (AMD EPYC).", "Our DFT code, r²SCAN single point with band energies, 4 runs (20 atoms): from 6 s (20 k-points, bands at 37 k-points) to 14 s (20 k-points, bands at 72 k-points) on 16 vCPUs (AMD EPYC), summing to 38 s.", "Our DFT code, HSE06 single point with band energies (20 atoms, 24 k-points, bands at 1 k-point): 3.0 min on 16 vCPUs (AMD EPYC).", "Our DFT code, r²SCAN DFPT Γ-point phonons, permittivity and Born charges with their ground state (20 atoms, 45 k-points, 45-point k-mesh for the density and further k-points of its own for the field's response): 2.1 min on 16 vCPUs (AMD EPYC).", "pydefect, finite-size charge corrections, 18 runs: 2 to 7 s each on 4 vCPUs, summing to 59 s.", "Its runs, timed or not, include those on the perfect crystal, and the semilocal search for the defect's structures."]}}